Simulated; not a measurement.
{"formula": "Ag7InF12", "space_group": "R-3", "property": "magnetic moments under pressure", "method": {"name": "r²SCAN, from cells of slightly less and more volume with the shape and atoms relaxed, at 0 K", "program": "dft", "known_error": "In our tests of r²SCAN on three strongly magnetic metals, the net moment's fall with pressure was within 12% of the measured one in two of them, but three times too small in YFe₂, and in 29 crystals whose d ln m/d ln V was 1 or more, another meta-GGA found no magnetic order in half, and typically differed by a factor of two in the rest."}, "notes": ["The remaining notes are on the crystal's structure and ground state.", "Without a U, r²SCAN can turn an insulating oxide or halide with moments into a metal.", "r²SCAN can give a metal moments that are too large, or that the real one lacks, and can choose the wrong order."], "caution": "Some of these results are doubtful; see the notes after them.", "values": {"log_moment_slope_with_log_volume": -0.04, "hydrostatic_bulk_modulus_GPa": 40.3}, "structure": {"cell": {"a": 12.635, "c": 6.552}, "sites": [["Ag", "3a", 0, 0, 0], ["Ag", "18f", 0.0066, 0.4355, 0.8151], ["In", "3b", 0, 0, 0.5], ["F", "18f", 0.0151, 0.8779, 0.6956], ["F", "18f", 0.0444, 0.6203, 0.791]], "relaxed_in": "r²SCAN", "starting_structure": "a calculated one from the Alexandria database"}, "ground_state": {"method": "r²SCAN", "program": "dft", "energy_above_hull_meV_per_atom": 79, "magnetic_order": "ferromagnetic", "kind_of_order_is_decided_in_this_method": false}, "notes_on_the_results": {"notes": ["With 2% less and more volume (steps of 0.02 in ln V), and the shape and atoms relaxed, in the same magnetic order, the pressure changes by +0.83 and −0.78 GPa, which is a bulk modulus of 40.3 GPa. Each 1% of volume changes a by 0.32% and c by 0.36%.", "The integral of the spin density's size, which is 0.11 μB per atom, changes by +0.09% when squeezed and by −0.09% when stretched, so d ln m/d ln V is −0.04. The net moment doesn't change.", "Its elastic constants didn't settle whether the structure is mechanically stable, and these results are for it with its symmetry kept.", "The remaining notes are on the crystal's structure and ground state.", "The magnetic order is undecided, since the lowest states are too close to rank with confidence.", "The ground state's Fermi level lies about 0.4 eV below a gap of about 1.0 eV, with 2 holes between them for every 20 atoms."]}, "run_times": {"this_property": ["r²SCAN relaxation in a fixed cell, 7 runs (20 atoms, 320 k-points, spin-polarised): from 43 s (2 steps) to 83 s (6 steps) on 16 vCPUs (AMD EPYC), summing to 6.9 min."]}}